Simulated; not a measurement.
{"formula": "KPuO2", "space_group": "R-3m", "property": "refractive index and optical absorption", "method": {"name": "r²SCAN by independent particles, moved to HSE06's gap, without excitons, local fields, phonons or spin–orbit coupling", "program": "dft", "known_error": "We have no test on magnets, and in our tests on 54 other crystals with direct gaps over 1.2 eV, it missed the refractive index measured below the gap by 3% on average."}, "notes": ["Spin–orbit coupling, which is left out, splits a partly filled f shell, and may change the gap and this spectrum markedly.", "The onsets share the error of HSE06's gap. We have no test on such magnets, and in our tests on four magnetic dioxides of actinides HSE06 missed the measured gap by 0.3 eV on average.", "The remaining notes are on the crystal's structure and ground state.", "A partly filled 5f shell has several states in r²SCAN, and a calculation can end in one that is up to 0.1 eV per atom above the lowest, with another gap and another ranking of the magnetic orders.", "r²SCAN puts the filled 5f levels of plutonium too high and the empty ones too low, so the real gap may be much wider than r²SCAN's, as it was by 1.5 to 2 eV in our tests of three dioxides.", "r²SCAN can choose the wrong magnetic order, or give one to a crystal that really has none."], "caution": "Some of these results are doubtful; see the notes after them.", "values": {"refractive_index_at_long_wavelengths": 2.19, "electronic_permittivity": 4.79, "refractive_index_at_589_nm": 2.78, "refractive_index_at_589_nm_by_polarisation": {"across c": 3.08, "along c": 2.1}, "birefringence_at_long_wavelengths": 0.395, "birefringence_at_589_nm": 1.481, "abbe_number": null, "onset_of_direct_absorption_at_1_per_μm_eV": 1.75, "onset_above_band_gap_eV": 0.08, "onset_of_direct_absorption_at_10_per_μm_eV": 2.08, "direct_absorption_at_589_nm_per_μm": 13, "efficiency_of_an_ideal_solar_cell_0.5_μm_thick_by_direct_absorption_percent": 27.4}, "structure": {"cell": {"a": 3.6, "c": 18.582}, "sites": [["K", "3a", 0, 0, 0], ["Pu", "3b", 0, 0, 0.5], ["O", "6c", 0, 0, 0.2302]], "relaxed_in": "r²SCAN", "starting_structure": "a calculated one from the Alexandria database"}, "ground_state": {"method": "r²SCAN", "program": "dft", "energy_above_hull_meV_per_atom": 0, "magnetic_order": "ferromagnetic", "kind_of_order_is_decided_in_this_method": false}, "notes_on_the_results": {"notes": ["Every transition is moved up by 1.09 eV, which makes the least direct gap 1.67 eV, as in HSE06. That is also its band gap.", "The transition across r²SCAN's least direct gap, at Γ, is weak: its Kane energy 2|p|²/m is 0.32 eV, as a mean over polarisations (0.48 across c and 0.01 along c). No transition at that point up to 3.0 eV higher has a mean Kane energy of 1 eV.", "Some polarisation reaches 1 per μm at 1.68 eV, and at 1.90 eV all of them do, a spread of 0.22 eV. By axis, it is first reached at 1.73 eV across c and 1.90 eV along c.", "Up to 9 eV, the mean ε₂, smoothed by 0.1 eV, has peaks of 3.4 at 2.3 eV, 1.7 at 4.7 eV, 3.4 at 7.4 eV and 3.6 at 8.8 eV.", "Light of 589 nm lies above the direct gap, so the index there is the real part of a complex one, which we haven't tested and which can change fast with the wavelength. The mean index doesn't rise from 656 nm to 486, where it is 2.49 and 2.15, so it has no Abbe number.", "Sunlight (AM1.5G) offers 23.5 mA/cm² above the band gap of 1.67 eV, of which a film 500 nm thick on a mirror, with no reflection at its front, absorbs 21.8. With only the radiative loss of a perfect absorber with that gap, a film's efficiency would be 27.4%. That is as uncertain as the absorption near the edge.", "The shift exceeds the gap that it corrects, so the strength of the absorption near the edge is uncertain. Where that absorption is strong, the index is uncertain too, even at long wavelengths. In a magnet one shift for all transitions is crude, and those within an ion's own shell, which colour many such crystals, are missing. Its magnetic order, with its orbitals, has less symmetry than the given structure, and so adds to any difference between polarisations. Domains, or warmth, would average that part out. With Pu, spin–orbit coupling could lower the edge by anything from almost nothing to about 1.2 eV, and no value from this spectrum is corrected for that. If p, d or f levels of Pu form a band edge, spin–orbit coupling mixes them, which can brighten a weak or forbidden transition, though not one that parity forbids, and can shrink the spread between polarisations. r²SCAN misplaces the f levels of Pu, so the transitions from or to them are unreliable.", "The order of its spins splits polarisations that the given structure makes alike, so the spread of the onsets is unsure, and the birefringence may owe something to that order.", "The remaining notes are on the crystal's structure and ground state.", "The ground state's moments on plutonium are the spins alone, without the orbital moments that spin–orbit coupling brings. The real moments on plutonium, and their order, may be quite different, or they may vanish.", "The magnetic order is undecided, since the lowest states are too close to rank with confidence.", "A distortion to a lower symmetry strains the crystal by up to 0.9%, which is averaged out in the structure that is given."]}, "run_times": {"this_property": ["HSE06 single point with band energies, 2 runs (4 atoms, 108 k-points, bands at 7 k-points, spin-polarised): 59 s to 2.3 min each on 16 vCPUs (Intel Xeon).", "PBEsol+U single point, 3 runs (4 atoms, 32 k-points, spin-polarised): 6 to 14 s each on 4 vCPUs (Intel Xeon), summing to 28 s.", "PBEsol+U search for the lowest filling of the orbitals (4 atoms, 32 k-points, spin-polarised, light settings): 23 s on 4 vCPUs (Intel Xeon).", "r²SCAN single point with independent-particle optics, 2 runs (4 atoms, 576 k-points, spin-polarised): 2.1 min (1 k-point for the optics, 19 empty bands) and 14 min (27 empty bands, k·p interpolation between the k-points) on 4 vCPUs (Intel Xeon).", "Together these used 2.0 vCPU-hours."]}}